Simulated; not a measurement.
{"formula": "ScTeCl", "space_group": "Pmmn", "property": "relaxed structure and formation energy", "method": {"name": "r²SCAN+rVV10", "program": "dft", "known_error": "On layered crystals in our tests, it missed measured formation enthalpies by 0.08 eV per atom and volumes by 1.9% on average. Its competing phases and elements may have used any of our builds. Put on one zero, their energies agreed within 0.13 meV per atom in nine of ten, but about one magnetic run in fifty ended in another state."}, "notes": ["A learned potential took the relaxation's first steps, and DFT finished it. No distortion of lower symmetry was looked for, except any that an order of spins or orbitals brings, so the crystal may be unstable against one.", "The values with spin–orbit coupling rest on a further run, with no atom moved. All the others leave it out.", "The hull is built from a list of measured and predicted phases of these elements, in the same method. Most of those were relaxed by a learned potential and then loosely by DFT, which in a few left the potential's cell as it was.", "In our tests the cohesive energies of 22 transition metals missed by 0.4 eV per atom on average, and a compound carries its elements' errors in proportion.", "Our list of phases has no other structure of this formula, so none was compared."], "caution": "Some of these results are doubtful; see the notes after them.", "structure": {"origin_choice": 2, "cell": {"a": 3.877, "b": 5.798, "c": 7.634}, "sites": [["Sc", "2a", 0.25, 0.25, 0.1497], ["Te", "2b", 0.25, 0.75, 0.1355], ["Cl", "2b", 0.25, 0.75, 0.6402]], "relaxed_in": "r²SCAN+rVV10", "before_relaxation": {"source": "a calculated one, made by putting other elements into a structure from the Materials Project or the Crystallography Open Database and relaxing it with the learned potential PET-OMat", "space_group": "Pmmn", "origin_choice": 2, "cell": {"a": 3.911, "b": 5.851, "c": 8.333}, "sites": [["Sc", "2a", 0.25, 0.25, 0.1374], ["Te", "2b", 0.25, 0.75, 0.1252], ["Cl", "2b", 0.25, 0.75, 0.6697]]}}, "values": {"formation_energy_eV_per_atom": -1.874, "energy_above_hull_meV_per_atom": 42, "cohesive_energy_eV_per_atom": 4.55, "band_gap_eV": 0.63, "gap_is_direct": false, "least_direct_gap_eV": 0.87, "density_g_per_cm3": 4.03, "volume_Å3_per_atom": 28.6, "magnetic_order": "none", "formation_energy_with_spin_orbit_eV_per_atom": -1.869, "band_gap_with_spin_orbit_eV": 0.57, "least_direct_gap_with_spin_orbit_eV": 0.81, "dimensions_of_bonding": 2, "is_polar": false, "nearest_neighbours_Å": {"Sc–Cl": 2.52, "Sc–Te": 2.9}, "neighbours": {"Sc": "2 Cl at 2.52 Å (101° apart) and 4 Te (2 at 2.90 and 2 at 2.92 Å) [ScCl₂Te₄ octahedron, angles 83 to 101°]", "Te": "4 Sc (2 at 2.90 and 2 at 2.92 Å)", "Cl": "2 Sc at 2.52 Å (101° apart)"}, "shortest_distances_of_other_pairs_Å": {"Sc–Sc": 3.88}, "lowest_mixture_of_other_formulas": [{"formula": "Sc2Te3", "space_group": "Fddd", "share_of_atoms": 0.556, "formation_energy_eV_per_atom": -1.442, "structure_is_from": "the Materials Project"}, {"formula": "ScCl3", "space_group": "R-3", "share_of_atoms": 0.444, "formation_energy_eV_per_atom": -2.51, "structure_is_from": "the Materials Project"}], "energy_above_that_mixture_meV_per_atom": 42}, "notes_on_the_results": {"notes": ["With a gap as narrow as this crystal's, r²SCAN+rVV10 can put the wrong valley lowest, as it does in Ge.", "Through its 4 Te and 2 Cl, Sc shares edges with 6 Sc, and corners with 2 Sc (Sc–Te–Sc 176°).", "The strongest bonds, judged by their lengths, form layers, and the shortest contact between those is Te–Cl at 3.85 Å.", "The formation energy is relative to hcp Sc (ferromagnetic in r²SCAN+rVV10, unlike the real metal; the moments lower that metal by about 40 meV per Sc atom), trigonal Te and Cl₂ molecules.", "No moments survive from a start with parallel spins.", "The band gap is indirect, from the zone-boundary point k = (0, 0, 0.5) to a point near k = (0.48, 0, 0). The least direct gap lies at Γ. Here k is in the reciprocal axes of the conventional cell.", "At its size, the gap in r²SCAN+rVV10 is typically 20 to 40% too narrow, by our tests, and can be under half the real one."]}, "run_times": {"relaxation_and_ground_state": ["r²SCAN+rVV10 single point, 3 runs (6 atoms): from 12 s (80 k-points) to 21 s (256 k-points) on 4 vCPUs (Intel Xeon), summing to 49 s.", "r²SCAN+rVV10 relaxation (6 atoms, 96 k-points, 6 steps): 28 s on 4 vCPUs (Intel Xeon).", "r²SCAN+rVV10 relaxation (6 atoms, 240 k-points, 4 steps): 8 s on 16 vCPUs (Intel Xeon).", "r²SCAN+rVV10 single point with band energies (6 atoms, 120 k-points, bands at 149 k-points): 7 s on 16 vCPUs (Intel Xeon).", "r²SCAN+rVV10 single point with band energies, 2 runs (6 atoms, 120 k-points): 10 s (bands at 18 k-points) and 12 s (bands at 12 k-points) on 4 vCPUs (Intel Xeon).", "r²SCAN+rVV10+SOC single point with band energies (6 atoms, 80 k-points, bands at 15 k-points): 6 s on 16 vCPUs (Intel Xeon).", "Together these used 12 vCPU-minutes."]}}